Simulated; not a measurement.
{"step": "CH3CHC* → CH2CHC* + H*", "face": "Ir(100)", "about": "Part of a network of reactions for the thermal atomic layer deposition of Ir on itself. The slab was cut from the crystal at rev-vdW-DF2's lattice (a = 3.859 Å), and is 7.7 Å thick, with its lowest 60% of atoms held. In rev-vdW-DF2 its surface energy is 22% above that of the lowest face that was tried, (111). In rev-vdW-DF2's tests of this slab with Cl, CO and an adatom, a finer k-mesh than the energies' moved an energy of adsorption by up to 0.009 eV (0.5%), a wider cell (where the site was the same) by 0.02 eV (0.9%), and more held layers by 0.06 eV (3.3%), where the percentages are of those energies' mean size. This face is as it was cut. A real clean Ir(100) takes on a denser, nearly hexagonal top layer, which many adsorbates undo, and which wasn't calculated.", "method": "Plane-wave PAW DFT in our DFT code. rev-vdW-DF2 made the structures and vibrations, from starts that learned potentials proposed, and r²SCAN+rVV10, optB88-vdW and RPBE are single points on those structures. optB88-vdW is close kin to rev-vdW-DF2, so their agreement shows little, and RPBE has no dispersion, so it binds large fragments too weakly. A star marks what is adsorbed. Each fragment is alone in its cell on a clean face, where a film that grows is crowded and rough. Energies are electronic, with no zero-point energy unless they say so. The slab is Ir80, with its lowest 48 atoms held, in a cell of 1.19 nm² by 25 Å, with a dipole correction. Its k-mesh is 2×2 shifted for structures and 3×3 shifted for energies, which are extrapolated from a Gaussian smearing of 0.2 eV. Each energy had a search for lower electronic states. rev-vdW-DF2's also tested for a magnet, and the other methods have spin only where it found one. Wavenumbers are with the slab held still, so by the reduced mass the stretch of a bond to one of its atoms is too low, by up to about half where that atom is much the lighter. Reactants and products are each at their lowest found, and apart, from runs that aren't among those timed here. Atoms count as bonded within 1.22 times the sum of their covalent radii plus 0.1 Å, and hollows of different stacking aren't told apart.", "search": "The learned potential PET-MAD began 18 scans and 40 guesses with the bonds half made, and refined the lowest, which it also tried at 24 other places. Another learned potential climbed from 32 copies of the lowest tops. DFT tried 3 of the lowest paths, and a lower one may exist. Moves between sites and conformers are taken to be faster than the step. One calculator jumped between all these structures, which is the likely cause of any warning on its trajectory's energy.", "known_errors": ["Against 15 barriers of small molecules on Ru, Rh, Ir and NiAl, derived from measurements (three are those of functionals that match molecular beams, one of them RPBE), the mean absolute error was 0.41 eV (46% of the mean size) in rev-vdW-DF2, 0.50 (55%) in r²SCAN+rVV10, 0.35 (39%) in optB88-vdW and 0.16 (18%) in RPBE. On average rev-vdW-DF2 put the 7 from the gas 0.56 eV (77%) too low, the 5 splittings on the surface 0.29 eV (31%) too low and the 3 recombinations 0.28 eV (22%) too high. In rev-vdW-DF2, 29 differences between them of over 0.2 eV (0.87 on average) were 58% off, and 86% had the right sign. So rev-vdW-DF2 missed our pass mark (0.2 eV and 25%, with differences under 50% off and 85% right in sign). RPBE met it. Trends between faces are barely tested. No measured case had a halogen, a precursor or a large ligand, or was on Mo or a silicide.", "A random 162 steps were searched again on PET-MAD alone, about three times as hard and from another seed. In rev-vdW-DF2 its top was over 0.1 eV lower (about 14% of a typical barrier) in 24, and that much higher in 11. Only 10 of the lower ones were converged saddles that lead to the products, and those were at most 0.5 eV lower.", "As a test of the program alone, VASP made r²SCAN+rVV10 single points on the same structures for 1099 steps of smaller fragments without spin. Its barriers differed from our DFT code's by a mean 0.004 eV (0.6% of their mean size), and by at most 0.03."], "outcome": "The top is a saddle that was converged on DFT's forces, with a negative curvature along its mode. DFT relaxations from its two sides gave the structures before and after it. Those could stop at 0.05 eV/Å, so either may be a shelf and no true minimum.", "top_above_the_reactants_eV": {"rev-vdW-DF2": 0.64, "r²SCAN+rVV10": 0.61, "optB88-vdW": 0.71, "RPBE": 0.83, "range": "0.22 eV, 32% of their mean size (0.10 eV without RPBE)"}, "reaction_energy_eV": {"rev-vdW-DF2": -0.24, "r²SCAN+rVV10": -0.38, "optB88-vdW": -0.2, "RPBE": -0.02, "range": "0.36 eV, 171% of their mean size (0.18 eV without RPBE)", "signs": "too near zero to tell"}, "rates": {"about": "By transition-state theory, at kT/h over the highest in free energy of the top and the two sides, with no tunnelling, diffusion or count of equivalent paths. Where two fragments meet, a constant is per site, and is to be multiplied by both coverages. The adsorbate's atoms vibrate harmonically on a rigid slab, with imaginary modes and those under 50 cm⁻¹ raised to that, which understates the entropy of what is loosely bound.", "°C": [200, 300, 400], "forward": {"rev-vdW-DF2_zero_point_change_to_the_top_eV": -0.14, "rev-vdW-DF2_prefactor_over_the_top_at_300_°C_per_s": "1.6e+12", "log10_rate_constant_per_s": {"rev-vdW-DF2": [6.8, 7.7, 8.4], "r²SCAN+rVV10": [7.1, 8.0, 8.7], "optB88-vdW": [6.1, 7.2, 8.0], "RPBE": [4.8, 6.1, 7.0], "range": [2.3, 1.9, 1.7], "range_without_RPBE": [1.0, 0.8, 0.7]}}, "backward": {"rev-vdW-DF2_zero_point_change_to_the_top_eV": -0.02, "rev-vdW-DF2_prefactor_over_the_top_at_300_°C_per_s": "7.1e+12", "log10_rate_constant_per_s": {"rev-vdW-DF2": [3.6, 5.3, 6.4], "r²SCAN+rVV10": [2.4, 4.3, 5.6], "optB88-vdW": [3.4, 5.1, 6.3], "RPBE": [3.9, 5.5, 6.6], "range": [1.5, 1.2, 1.0], "range_without_RPBE": [1.2, 1.0, 0.8]}}}, "in_rev-vdW-DF2": {"apart": {"CH3CHC*": "C to 4 Ir; C to 1 Ir", "CH2CHC*": "C to 2 Ir; C to 1 Ir (×2)", "H*": "H to 2 Ir"}, "along_the_path": {"before": {"eV_against_the_top_on_the_structures_mesh": -0.61, "parting_C4–H7_Å": 1.1, "bonded": "C to 4 Ir; C to 1 Ir"}, "top": {"eV_against_the_top_on_the_structures_mesh": 0.0, "parting_C4–H7_Å": 1.43, "bonded": "C to 3 Ir; C to 1 Ir (×2); H to 1 Ir"}, "after": {"eV_against_the_top_on_the_structures_mesh": -0.41, "parting_C4–H7_Å": 2.27, "bonded": "C to 2 Ir; C to 1 Ir (×2); H to 2 Ir"}}, "at_the_top": {"bonds_to_the_slab_Å": {"C1–Ir(s)": [1.95, 2.02, 2.44], "C2–Ir(s)": [2.24], "C4–Ir(s)": [2.31], "H7–Ir(s)": [1.74]}, "own_bonds_Å": {"C1–C2": 1.44, "C2–H3": 1.1, "C2–C4": 1.49, "C4–H5": 1.1, "C4–H6": 1.1}, "bader_charge_e": -0.29, "bader_charges_e": {"C1": -0.35, "C2": -0.06, "H3": 0.07, "C4": -0.12, "H5": 0.07, "H6": 0.07, "H7": 0.02}, "work_function_eV": {"clean": 5.81, "with_it": 5.17}, "d_band_centre_of_the_bonded_atoms_when_clean_eV": -2.02, "largest_move_of_a_slab_atom_Å": 0.15, "wavenumbers_cm-1": "800i 155 196 303 374 411 454 539 631 814 828 980 1065 1105 1139 1307 1388 1643 2963 2989 3036", "structure_Å": "C1 0.00 0.00 1.20; C2 0.21 1.18 2.00; H3 1.04 1.19 2.72; C4 -1.02 1.97 2.32; H5 -0.80 2.84 2.96; H6 -1.86 1.40 2.73; H7 -1.45 3.00 1.42; Ir(s) -1.47 -0.85 0.12; Ir(s) 1.18 1.82 0.09; Ir(s) 1.25 -0.97 0.07; Ir(s) -1.62 1.88 0.09"}}, "run_times": ["a search for a fragment's poses with the learned potential PET-MAD (87 atoms): 466 s on 16 vCPUs (AMD EPYC).", "a search for a step's saddles with the learned potential PET-MAD (87 atoms): 1,432 s on 16 vCPUs (AMD EPYC).", "rev-vdW-DF2 search for a saddle and its ends in our DFT code, with the learned potential PET-MAD choosing the steps, 2 runs (87 atoms): 536 to 1,351 s each on 16 vCPUs (AMD EPYC, Intel Xeon).", "rev-vdW-DF2 relaxation of a slab in our DFT code (80 atoms): 58 s on 16 vCPUs (Intel Xeon).", "rev-vdW-DF2 single point on a slab in our DFT code, with a search for lower electronic states, 3 runs (80 to 87 atoms): 29 to 1,673 s each on 16 vCPUs (AMD EPYC, Intel Xeon).", "r²SCAN+rVV10 single point on a slab in our DFT code, with a search for lower electronic states, 2 runs (80 to 87 atoms): 193 to 329 s each on 16 vCPUs (AMD EPYC).", "optB88-vdW single point on a slab in our DFT code, with a search for lower electronic states, 2 runs (80 to 87 atoms): 49 to 79 s each on 16 vCPUs (AMD EPYC).", "RPBE single point on a slab in our DFT code, with a search for lower electronic states, 2 runs (80 to 87 atoms): 56 to 80 s each on 16 vCPUs (AMD EPYC, Intel Xeon).", "searches for saddles and their ends with a learned potential, and not DFT (87 atoms): 16 s on one shared H100.", "rev-vdW-DF2 force constants of an adsorbate by finite differences in our DFT code, 2 runs (87 atoms): 404 to 547 s each on 16 vCPUs (AMD EPYC)."]}